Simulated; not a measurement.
{"formula": "MgZn2BeO4", "space_group": "I-42m", "property": "dielectric response", "method": {"name": "r²SCAN perturbation theory, at 0 K", "program": "dft", "known_error": "In our tests against measurements, in r²SCAN, electronic permittivities of main-group and closed-shell compounds were typically 4% too high (65 crystals), and static ones under 20 were 4% off (85, mostly measured at room temperature)."}, "notes": ["The indices and the reflectance, at normal incidence, hold well below the gap and above the vibrations, and the polarisability is by Clausius and Mossotti's relation. A single permittivity is a mean over directions, and the single index and the reflectance follow from the mean electronic permittivity. The principal indices are listed lowest first, and the birefringence is their spread.", "Tensors have x along a and y in the plane of a and b, and a Born tensor is that of the atom at its site's listed position, with a row for each direction of the field.", "The listed frequencies are harmonic, at Γ and transverse, with each degenerate set given once. Stability away from Γ wasn't calculated.", "The static permittivity is for a cell that keeps its shape, so it leaves out any part from a piezoelectric strain.", "The remaining notes are on the crystal's structure and ground state.", "The gap in r²SCAN is typically 20 to 30% too narrow, by our tests."], "values": {"static_permittivity": 7.74, "electronic_permittivity": 3.5, "ionic_permittivity": 4.24, "refractive_index": 1.87, "principal_refractive_indices": [1.87, 1.87, 1.874], "birefringence": 0.004, "reflectance_below_the_gap": 0.092, "electronic_polarisability_Å3_per_formula_unit": 8.97, "static_permittivity_tensor": [[7.63, 0, 0], [0, 7.63, 0], [0, 0, 7.95]], "electronic_permittivity_tensor": [[3.5, 0, 0], [0, 3.5, 0], [0, 0, 3.51]], "born_charges_e": [{"site": "Mg", "mean": 1.99, "tensor": [[1.98, 0, 0], [0, 1.98, 0], [0, 0, 2.01]]}, {"site": "Zn", "mean": 1.97, "tensor": [[2.0, -0.01, 0], [0.01, 2.0, 0], [0, 0, 1.9]]}, {"site": "Be", "mean": 1.9, "tensor": [[1.81, 0, 0], [0, 1.81, 0], [0, 0, 2.09]]}, {"site": "O", "mean": -1.96, "tensor": [[-1.95, 0.1, 0.18], [0.1, -1.95, 0.18], [0.18, 0.18, -1.98]]}], "infrared_active_frequencies_cm-1": [193, 216, 320, 385, 413, 507, 524, 547, 649, 655], "permittivity_that_each_adds": [0.06, 0.26, 0.01, 0.99, 1.51, 0.2, 0.01, 0.01, 0.46, 0.73], "other_optical_frequencies_cm-1": [171, 525, 532, 564, 606], "highest_polar_longitudinal_frequency_cm-1": 805}, "structure": {"cell": {"a": 4.387, "c": 8.591}, "sites": [["Mg", "2a", 0, 0, 0], ["Zn", "4d", 0, 0.5, 0.25], ["Be", "2b", 0, 0, 0.5], ["O", "8i", 0.2212, 0.2212, 0.3888]], "relaxed_in": "r²SCAN", "starting_structure": "a calculated one from the Alexandria database"}, "ground_state": {"method": "r²SCAN", "program": "dft", "energy_above_hull_meV_per_atom": 76, "magnetic_order": "none"}, "notes_on_the_results": {"notes": ["Of the 4.24 that the ions add to the mean permittivity, 1.51 comes from the vibration at 413 cm⁻¹ (kinetic energy 67% O, 18% Mg and 12% Zn), 0.99 from that at 385 cm⁻¹ (63% O and 27% Zn) and 0.73 from that at 655 cm⁻¹ (86% Be and 14% O). The lowest vibration that adds 0.1 or more is at 216 cm⁻¹ (61% Zn, 19% O and 16% Mg), and adds 0.26. The polar vibrations' mean frequency, weighted by what each adds and taken over inverse squares, is 411 cm⁻¹. That leaves out those under 216 cm⁻¹, which together add only 0.06.", "The lowest optical vibration's kinetic energy is 95% Zn, and the highest one's 86% Be and 14% O."]}, "run_times": {"this_property": ["r²SCAN DFPT Γ-point phonons, permittivity and Born charges with their ground state (8 atoms, 200 k-points, further k-points of its own for the field's response): 15 s on 16 vCPUs (AMD EPYC)."]}}